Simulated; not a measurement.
{"formula": "CuPd2PtO6", "space_group": "Cmmm", "property": "electric field gradients and quadrupole couplings", "method": {"name": "r²SCAN+U (U = 3 eV on Cu)", "program": "dft", "known_error": "In our tests on 74 crystals, none a known magnet or with a U, 83 quadrupole couplings lay typically 10% from the measured ones, but small ones can be far off, and in four salts with nearly degenerate d orbitals Fe's Mössbauer splittings were mostly 1.6 to 3 times too large."}, "notes": ["The gradients are for atoms at rest. Vzz is the tensor's principal value of largest size. A coupling is the size of eQVzz/h, for the isotope's tabulated quadrupole moment Q (Stone, IAEA, INDC(NDS)-0833, 2021). A site's number counts its element's sites in the structure's order.", "Spin–orbit coupling is left out, which can move the gradients at and beside Pt. In our tests it moved some heavy elements' by next to nothing, and Bi's in Bi₂Se₃ by over half.", "The gradients are those of the magnetic state, whose order, uneven filling of the orbitals or slight distortion can give a site a gradient or an asymmetry that the structure's symmetry forbids. Where it makes a site's atoms differ, the largest is given. An NQR line leaves out the hyperfine field of that order, which would split it.", "The remaining notes are on the crystal's structure and ground state.", "r²SCAN+U can choose the wrong magnetic order, or give one to a crystal that really has none."], "caution": "Some of these results are doubtful; see the notes after them.", "values": {"sites": {"Cu": {"Vzz_1e21_V_per_m2": -18.0, "asymmetry": 0.12, "Vzz_axis": "along a", "isotope": "63Cu", "quadrupole_coupling_size_MHz": 95.8, "highest_NQR_line_MHz": 48.0}, "Pd": {"Vzz_1e21_V_per_m2": null}, "Pt": {"Vzz_1e21_V_per_m2": null}, "O1": {"Vzz_1e21_V_per_m2": -10.1, "asymmetry": 0.52, "isotope": "17O", "quadrupole_coupling_size_MHz": 6.24, "highest_NQR_line_MHz": 1.78}, "O2": {"Vzz_1e21_V_per_m2": -11.0, "asymmetry": 0.01, "isotope": "17O", "quadrupole_coupling_size_MHz": 6.82, "highest_NQR_line_MHz": 2.05}}}, "structure": {"cell": {"a": 7.21, "b": 9.933, "c": 3.08}, "sites": [["Cu", "2a", 0, 0, 0], ["Pd", "4f", 0.25, 0.25, 0.5], ["Pt", "2b", 0.5, 0, 0], ["O", "4j", 0, 0.1449, 0.5], ["O", "8p", 0.2037, 0.3727, 0]], "relaxed_in": "r²SCAN+U (U = 3 eV on Cu)", "starting_structure": "a calculated one from the Open Quantum Materials Database"}, "ground_state": {"method": "r²SCAN+U", "program": "dft", "energy_above_hull_meV_per_atom": 31, "magnetic_order": "ferromagnetic", "kind_of_order_is_decided_in_this_method": false}, "notes_on_the_results": {"notes": ["In 10²¹ V/m², Vzz comes out as +1.05 (asymmetry 0.73) at Pd and +22.4 (asymmetry 0.42) at Pt. That isn't given as a value, since it's what is left of large parts that cancel, on which our codes have disagreed.", "By Löwdin's projections, Cu's d orbitals hold 9.31 electrons, and dxy + dx²−y² − (dxz + dyz)/2 − dz² is −0.60, with z along the axis of Vzz. These counts move charge from anions to cations, so they compare only between sites with like neighbours, and to about 0.03 electron. A positive imbalance makes Vzz more positive, but uneven p orbitals, which aren't counted, often outweigh it.", "At O1 and O2, a coarser mesh of k-points may change the gradient by up to a quarter, or by 0.04 × 10²¹ V/m² where it is small.", "The remaining notes are on the crystal's structure and ground state.", "The magnetic order is undecided, since the lowest states are too close to rank with confidence.", "The electrons with a U may settle in several states, and this is the lowest that a search found in this cell.", "The crystal comes out as a metal with its U, which suits insulators: a U favours moments, and an order of charges or orbitals that would open a gap can be missed."]}, "run_times": {"this_property": ["r²SCAN+U single point with electric field gradients, 2 runs (10 atoms, spin-polarised): 51 s (1,782 k-points) and 1.7 min (3,456 k-points) on 16 vCPUs (AMD EPYC).", "r²SCAN+U single point (10 atoms, 768 k-points, spin-polarised): 35 s on 16 vCPUs (AMD EPYC).", "Together these used 51 vCPU-minutes."]}}